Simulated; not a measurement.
{"formula": "Sr3GeS4", "space_group": "Pmmm", "property": "spin–orbit splittings at the band edges", "method": {"name": "r²SCAN with spin–orbit coupling", "program": "dft", "known_error": "In our tests on 11 semiconductors with no atom heavier than tellurium, r²SCAN's split-off energies were typically 5% under the measured ones (in Carrier and Wei, arXiv:cond-mat/0403409), while its gaps are usually too narrow, and its spin splittings have had only one test against measurement (Sakano et al., arXiv:1205.3005)."}, "notes": ["The bands, and so the gap, were made self-consistent with spin–orbit coupling, with no atom moved.", "The crystal has an inversion, which with time reversal keeps every level twofold, so no band's spins are split.", "Coordinates of k are in the reciprocal axes of the conventional cell.", "The remaining notes are on the crystal's structure and ground state.", "The gap in r²SCAN+rVV10 is typically 20 to 30% too narrow, by our tests."], "caution": "The crystal's structure or ground state is in some doubt; see the notes after the results.", "structure": {"cell": {"a": 4.161, "b": 5.894, "c": 8.33}, "sites": [["Sr", "1a", 0, 0, 0], ["Sr", "2t", 0.5, 0.5, 0.2558], ["Ge", "1c", 0, 0, 0.5], ["S", "1e", 0, 0.5, 0], ["S", "1g", 0, 0.5, 0.5], ["S", "2s", 0.5, 0, 0.2657]], "relaxed_in": "r²SCAN+rVV10", "starting_structure": "a guess, made by putting other elements into another crystal's structure, and relaxing or resizing it with learned potentials"}, "values": {"r²SCAN_gap_without_the_coupling_eV": 1.81, "r²SCAN_gap_with_the_coupling_eV": 1.8, "valence_top_at": "zone-boundary point k = (0, 0.5, 0.5)", "conduction_bottom_at": "zone-boundary point k = (0.5, 0.5, 0)", "valence_spin_splitting_meV": 0, "valence_spin_splitting_coefficient_α_eV_Å": 0, "conduction_spin_splitting_meV": 0, "conduction_spin_splitting_coefficient_α_eV_Å": 0}, "ground_state": {"method": "r²SCAN+rVV10", "program": "dft", "energy_above_hull_meV_per_atom": 120, "magnetic_order": "none"}, "notes_on_the_results": {"notes": ["Without the coupling, neither edge is a threefold level that lies clear of the other bands, so no split-off energy is given.", "The remaining notes are on the crystal's structure and ground state.", "Another structure of this formula, one from Alexandria in space group Pmn2_1, lies 63 meV per atom below the crystal."]}, "run_times": {"this_property": ["r²SCAN single point, 2 runs (8 atoms): 7 s (48 k-points) and 10 s (200 k-points) on 4 vCPUs (AMD EPYC).", "r²SCAN single point with band energies, 2 runs (8 atoms, 48 k-points): 8 s (bands at 36 k-points) and 11 s (bands at 82 k-points) on 4 vCPUs (AMD EPYC).", "r²SCAN+SOC single point with band energies (8 atoms, 48 k-points, with a search for the band edges over many further k-points): 11 s on 16 vCPUs (AMD EPYC).", "Together these used 5.3 vCPU-minutes."]}}